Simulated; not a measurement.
{"formula": "Ag2HgSeBr2", "space_group": "Cmc2_1", "property": "relaxed structure and formation energy", "method": {"name": "r²SCAN+rVV10", "program": "dft"}, "notes": ["The values with spin–orbit coupling rest on a further run, with no atom moved. All the others leave it out.", "The hull is built from a list of measured and predicted phases of these elements, in the same method. Most of those were relaxed by a learned potential and then loosely by DFT, which in a few left the potential's cell as it was.", "In our tests the cohesive energies of 22 transition metals missed by 0.4 eV per atom on average, and a compound carries its elements' errors in proportion.", "Our list of phases has no other structure of this formula, so none was compared.", "r²SCAN+rVV10 puts Cu's and Ag's filled d levels too high, so such a compound's gap is typically 1 to 2 eV too narrow, and can close."], "caution": "Some of these results are doubtful; see the notes after them.", "structure": {"cell": {"a": 15.195, "b": 6.411, "c": 6.526}, "sites": [["Ag", "8b", 0.1645, 0.1169, 0], ["Hg", "4a", 0, 0.4866, 0.3747], ["Se", "4a", 0, 0.2039, 0.1109], ["Br", "8b", 0.1694, 0.2931, 0.612]], "relaxed_in": "r²SCAN+rVV10", "before_relaxation": {"source": "a calculated one, made by putting other elements into a structure from the Materials Project or the Crystallography Open Database and relaxing it with the learned potential PET-OMat", "space_group": "Cmc2_1", "cell": {"a": 14.087, "b": 7.453, "c": 7.201}, "sites": [["Ag", "8b", 0.1741, 0.1515, 0], ["Hg", "4a", 0, 0.4815, 0.3678], ["Se", "4a", 0, 0.2655, 0.0995], ["Br", "8b", 0.1632, 0.199, 0.6164]]}}, "values": {"formation_energy_eV_per_atom": -0.362, "energy_above_hull_meV_per_atom": 24, "cohesive_energy_eV_per_atom": 2.49, "band_gap_eV": 1.36, "gap_is_direct": false, "least_direct_gap_eV": 1.71, "density_g_per_cm3": 6.85, "volume_Å3_per_atom": 26.49, "magnetic_order": "none", "formation_energy_with_spin_orbit_eV_per_atom": -0.359, "band_gap_with_spin_orbit_eV": 1.33, "least_direct_gap_with_spin_orbit_eV": 1.68, "dimensions_of_bonding": 3, "is_polar": true, "nearest_neighbours_Å": {"Hg–Se": 2.5, "Ag–Se": 2.66, "Ag–Br": 2.69}, "neighbours": {"Ag": "1 Se at 2.66 Å and 3 Br (1 at 2.69, 1 at 2.73 and 1 at 2.77 Å) [AgSeBr₃, with angles of 96 to 140°]", "Hg": "2 Se at 2.50 and 2.51 Å (174° apart), 4 Br (2 at 3.25 and 2 at 3.40 Å) and 2 Hg at 3.27 Å", "Se": "2 Hg at 2.50 and 2.51 Å and 2 Ag at 2.66 Å", "Br": "3 Ag (1 at 2.69, 1 at 2.73 and 1 at 2.77 Å) and 2 Hg at 3.25 and 3.40 Å"}, "shortest_distances_of_other_pairs_Å": {"Ag–Ag": 3.59, "Ag–Hg": 3.66}, "lowest_mixture_of_other_formulas": [{"formula": "AgBr", "space_group": "Fm-3m", "share_of_atoms": 0.444, "formation_energy_eV_per_atom": -0.436, "structure_is_from": "the Materials Project"}, {"formula": "Hg3Se2Br2", "space_group": "C2/m", "share_of_atoms": 0.389, "formation_energy_eV_per_atom": -0.441, "structure_is_from": "the Materials Project"}, {"formula": "Ag2Se", "space_group": "P2_12_12_1", "share_of_atoms": 0.167, "formation_energy_eV_per_atom": -0.125, "structure_is_from": "the Materials Project"}], "energy_above_that_mixture_meV_per_atom": 24}, "notes_on_the_results": {"notes": ["DFT reaches this structure both by itself and after a learned potential has taken the relaxation's first steps. No distortion of lower symmetry was looked for, except any that an order of spins or orbitals brings, so the crystal may be unstable against one.", "The crystal's relaxation moved far from the starting structure.", "Through its 1 Se and 3 Br, Ag shares an edge with 1 Hg, and corners with 7 Ag (Ag–Br/Se–Ag 81 to 140°) and 6 Hg. Through its 2 Se and 4 Br, Hg shares faces with 2 Hg, edges with 2 Ag, and corners with 12 Ag.", "The formation energy is relative to fcc Ag, solid Hg, trigonal Se and solid Br₂.", "No moments survive from a start with parallel spins.", "The band gap is indirect, from a point near k = (0, 0.58, 0) to Γ. The least direct gap lies at a point near k = (0.13, 0, 0). Here k is in the reciprocal axes of the conventional cell."], "on_the_method": {"known_error": "On compounds with a large volume per atom in our tests, it missed measured formation enthalpies by 0.06 eV per atom and volumes by 1.7% on average. Its competing phases and elements may have used any of our builds. Put on one zero, their energies agreed within 0.13 meV per atom in nine of ten, but about one magnetic run in fifty ended in another state."}}, "run_times": {"relaxation_and_ground_state": ["The learned potential PET-MAD, first guess at the structure, which DFT may not use (12 atoms): 12 s on 4 vCPUs (AMD EPYC).", "r²SCAN+rVV10 single point, 4 runs (12 atoms): from 17 s (3×3×3 k-mesh) to 46 s (120 k-points) on 4 vCPUs (Intel Xeon), summing to 2.4 min.", "r²SCAN+rVV10 relaxation, 2 runs (12 atoms, 36 k-points): 6 s (2 steps) and 12 s (10 steps) on 16 vCPUs (AMD EPYC).", "r²SCAN+rVV10 relaxation, 2 runs (12 atoms): 20 s (3×3×3 k-mesh, 2 steps) and 25 s (16 k-points, 8 steps) on 4 vCPUs (Intel Xeon).", "r²SCAN+rVV10 single point with band energies (12 atoms, 36 k-points, bands at 48 k-points): 9 s on 16 vCPUs (AMD EPYC).", "r²SCAN+rVV10 single point with band energies, 3 runs (12 atoms, 36 k-points): from 23 s (bands at 11 k-points) to 27 s (bands at 7 k-points) on 4 vCPUs (Intel Xeon), summing to 75 s.", "r²SCAN+rVV10+SOC single point with band energies (12 atoms, 3×3×3 k-mesh, bands at 12 k-points): 12 s on 16 vCPUs (AMD EPYC).", "Together these used 29 vCPU-minutes."]}}